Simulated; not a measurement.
{"formula": "Sm4GaSbS9", "space_group": "Aea2", "property": "relaxed structure and ground state", "method": {"name": "revPBE", "program": "our DFT code", "in_general": "The crystal is relaxed with density functional theory in our DFT code, a plane-wave PAW code, using revPBE, a GGA functional, with spin. DFT starts from a learned potential's guess (PET-MAD or PET-OMat) where that lies near the starting structure, and from the starting structure too where the guess goes far. A few collinear magnetic orders are tried wherever a moment survives, and the relaxation keeps the starting symmetry unless such an order lowers it. All this is at 0 K, for perfectly ordered crystals, without zero-point energy, spin–orbit coupling, a Hubbard U or long-range dispersion forces.", "caveats": ["Sm's empty 4f level may really lie below the conduction band, and narrow the gap.", "Holding 4f in the core can leave false steps in formation energy against La and Lu, which keep it in the valence. We haven't measured them in revPBE. A frozen 4f shell overstates the lanthanides' contraction. In our r²SCAN tests against measured cells, insulators' volumes were typically 2% too large with Pr or Nd and 1 to 2% too small with Dy to Tm, against 0.5% too large with Y, La or Lu.", "Our PAW files hold the 4f electrons of Sm in the core, as those of a trivalent ion, so its 4f moments and levels are left out unless a method treats that shell by name."]}, "notes": ["Sm is calculated as trivalent, with its 4f electrons held in the core, so their moment and levels are left out. Its PAW file is pslibrary's, regenerated by Quantum ESPRESSO 7.5's atomic code with an added f projector that was set by agreement with VASP."], "structure": {"cell": {"a": 13.833, "b": 14.254, "c": 14.6}, "sites": [["Sm", "8b", 0.0985, 0.1719, 0], ["Sm", "8b", 0.1056, 0.1105, 0.4531], ["Sm", "8b", 0.186, 0.1652, 0.7192], ["Sm", "8b", 0.189, 0.3906, 0.492], ["Ga", "8b", 0.0909, 0.3945, 0.2288], ["Sb", "8b", 0.1132, 0.4204, 0.7691], ["S", "4a", 0, 0, 0.0051], ["S", "4a", 0, 0, 0.6396], ["S", "8b", 0.0123, 0.1927, 0.8193], ["S", "8b", 0.0712, 0.2546, 0.5752], ["S", "8b", 0.0818, 0.0915, 0.2593], ["S", "8b", 0.0994, 0.4098, 0.9385], ["S", "8b", 0.1879, 0.3017, 0.1341], ["S", "8b", 0.1989, 0.4844, 0.315], ["S", "8b", 0.2463, 0.2323, 0.3873], ["S", "8b", 0.2456, 0.0587, 0.0711]], "relaxed_in": "revPBE", "starting_structure": "a measured one from the Crystallography Open Database", "before_relaxation": {"space_group": "Aea2", "cell": {"a": 13.64, "b": 13.983, "c": 14.166}, "sites": [["Sm", "8b", 0.101, 0.1722, 0], ["Sm", "8b", 0.1038, 0.1119, 0.4441], ["Sm", "8b", 0.1811, 0.1655, 0.7157], ["Sm", "8b", 0.1855, 0.391, 0.4881], ["Ga", "8b", 0.0925, 0.395, 0.2263], ["Sb", "8b", 0.1131, 0.421, 0.7585], ["S", "4a", 0, 0, 0.0058], ["S", "4a", 0, 0, 0.6374], ["S", "8b", 0.0054, 0.195, 0.8206], ["S", "8b", 0.068, 0.2527, 0.5737], ["S", "8b", 0.0819, 0.0933, 0.2454], ["S", "8b", 0.0998, 0.4109, 0.9306], ["S", "8b", 0.1901, 0.3033, 0.1315], ["S", "8b", 0.1982, 0.4878, 0.3125], ["S", "8b", 0.2464, 0.2344, 0.3826], ["S", "8b", 0.2498, 0.0571, 0.0682]]}}, "values": {"volume_Å3_per_atom": 23.99, "density_g_per_cm3": 4.99, "formation_energy_eV_per_atom": -1.49, "band_gap_eV": 2.24, "least_direct_gap_eV": 2.24, "magnetic_order_without_4f_moments": "none"}, "measured": ["Measured at an unlisted temperature: a = 13.640 Å, b = 13.983 Å and c = 14.166 Å (Chen et al., Journal of the American Chemical Society, 2011; COD 4105840). The relaxed volume is 6.5% larger. In the measured cell, the relaxed fractional coordinates put every atom within 0.14 Å of its measured place."], "notes_on_the_results": {"notes": ["Relaxed Sm₄GaSbS₉: space group Aea2, 60 atoms in the primitive cell, 23.99 Å³ per atom, 4.99 g/cm³", "Neighbours: Sm1 has 7 S (6 at 2.80 to 2.96 and 1 at 3.51 Å) [2 more S at 3.96 to 4.05 Å]. Sm2 has 7 S (6 at 2.76 to 2.87 and 1 at 3.47 Å) [2 more S at 3.79 to 3.82 Å]. Sm3 has 8 S (6 at 2.80 to 2.94 and 2 at 3.43 to 3.68 Å). Sm4 has 7 S at 2.77 to 3.05 Å. Ga has 4 S (1 at 2.31, 2 at 2.34 and 1 at 2.35 Å) [GaS₄ tetrahedron, angles 105 to 113°]. Sb has 4 S (2 at 2.48, 1 at 2.71 and 1 at 2.83 Å) [SbS₄, all to one side, with angles of 82 to 161°]. S1 has 4 Sm (2 at 2.80 and 2 at 3.05 Å). S2 has 2 Ga at 2.35 Å (113° apart) and 4 Sm (2 at 3.47 and 2 at 3.68 Å). S3 has 1 Ga at 2.31 Å and 2 Sm at 2.84 and 2.91 Å. S4 and S9 have 4 Sm at 2.76 to 2.93 Å. S5 has 2 Sb at 2.48 and 2.71 Å and 2 Sm at 2.86 and 3.43 Å. S6 has 1 Sb at 2.48 Å and 4 Sm (3 at 2.86 to 3.04 and 1 at 3.51 Å). S7 has 1 Ga at 2.34 Å and 3 Sm (1 at 2.89, 1 at 2.96 and 1 at 2.97 Å). S8 has 1 Ga at 2.34 Å, 1 Sb at 2.83 Å and 2 Sm at 2.91 and 2.94 Å. S10 has 4 Sm at 2.77 to 2.81 Å. The shortest Sm–Sb distance is 3.82 Å, Sb–Sb 3.87 Å, Ga–Ga 3.92 Å and Sm–Ga 3.93 Å.", "Formation energy: −1.490 eV per atom, from rhombohedral Sm (space group R-3m), α-Ga (space group Cmce), rhombohedral Sb (space group R-3m) and orthorhombic S₈ (space group Fddd).", "Holding 4f in the core can leave false steps in formation energy against La and Lu, which keep it in the valence. We haven't measured them in revPBE. A frozen 4f shell overstates the lanthanides' contraction. In our r²SCAN tests against measured cells, insulators' volumes were typically 2% too large with Pr or Nd and 1 to 2% too small with Dy to Tm, against 0.5% too large with Y, La or Lu. Sm's empty 4f level may really lie below the conduction band, and narrow the gap.", "Magnetism: no moments survive from a start with parallel spins. Sm's 4f moment is left out, since its 4f electrons are held in the core.", "Band gap (revPBE): 2.24 eV, direct, at the zone-boundary point k = (0, 0, 1). Here k is in the reciprocal axes of the conventional cell."]}, "run_times": {"this_calculation": ["The learned potential PET-OMat, first guess at the structure, which DFT may not use (60 atoms): 10 s on 4 vCPUs (AMD EPYC).", "Our DFT code, revPBE single point, 2 runs (60 atoms): 43 s (8 k-points, spin-polarised) and 82 s (32 k-points) on 16 vCPUs.", "Our DFT code, revPBE relaxation (60 atoms, 8 k-points, 9 steps): 7.6 min on 16 vCPUs (Intel Xeon).", "Our DFT code, revPBE single point with band energies, 3 runs (60 atoms, 8 k-points): from 1.9 min (bands at 15 k-points) to 5.1 min (bands at 26 k-points) on 16 vCPUs, summing to 11 min.", "Together these used 5.5 vCPU-hours."]}}